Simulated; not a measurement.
{"formula": "HgIn2Te4", "space_group": "I-42m", "property": "the band gap as a Kohn–Sham gap plus an explicit derivative discontinuity", "method": {"name": "the GLLB-SC potential, starting from the crystal as relaxed in r²SCAN+rVV10", "program": "GPAW 26.7.0", "run_in": "GLLB-SC", "in_general": "Kuisma and colleagues' potential (2010) models exact exchange, and jumps when an electron is added. It runs self-consistently on the ground state's structure, in any antiferromagnetic order, without spin–orbit coupling. Against measured gaps (Tran and Blaha's list, 2017), at measured cells, ours err by 0.35 eV without bias for 29 common s–p semiconductors. They average 0.8 eV too high for 19 wide-gap insulators, and 0.9 too low for four copper(I) compounds. GPAW gives the levels and the discontinuity, and our own scripts find the band edges. Any check in JDFTx uses pseudopotentials from an atomic solver of our own, since it can't read GPAW's files.", "caveats": ["Two orderings of Hg and In have been reported. This is the one in I-42m, and the one in I-4 is calculated apart."]}, "values": {"band_gap_in_GLLB-SC_in_eV": 1.06, "excess_of_the_least_direct_gap_over_the_band_gap_in_GLLB-SC_in_eV": 0}, "structure": {"cell": {"a": 6.217, "c": 12.663}, "sites": [["Hg", "2a", 0, 0, 0], ["In", "4d", 0, 0.5, 0.25], ["Te", "8i", 0.2794, 0.2794, 0.1131]], "relaxed_in": "r²SCAN+rVV10", "starting_structure": "a guess, made by ordering Hg and In as in a defect stannite, in the cell of an entry of the Crystallography Open Database"}, "notes_on_the_results": {"notes": ["Band gap in GLLB-SC, by GPAW, on the structure that r²SCAN+rVV10 gave: 1.06 eV, direct, at Γ.", "The Kohn–Sham levels lie 0.74 eV apart, and the derivative discontinuity raises the empty ones by 0.31 eV.", "Band gap in r²SCAN+rVV10 itself, by our DFT code in the ground state: 0.86 eV, direct, at Γ."]}, "run_times": {"this_calculation": ["GPAW, GLLB-SC ground state and band-edge search (7 atoms, 75 k-points): 2.8 min on 16 vCPUs (AMD EPYC)."]}}